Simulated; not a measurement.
{"material": "Al₀.₈₁₂₅Ga₀.₁₈₇₅N/Al₀.₃₁₂₅Ga₀.₆₈₇₅N on AlN(0001)", "family": "junctions of wurtzite nitrides and oxides", "design": {"substrate": "AlN", "face": "0001", "first": "Al0.8125Ga0.1875N", "second": "Al0.3125Ga0.6875N"}, "junction": "Al₀.₈₁₂₅Ga₀.₁₈₇₅N/Al₀.₃₁₂₅Ga₀.₆₈₇₅N on AlN(0001)", "substrate": "AlN", "face": "0001", "method": "VASP. Each layer is strained to the substrate's lattice and relaxed in r²SCAN+rVV10. Its band edges are HSE06's, plus the shift that spin–orbit coupling gives the valence edge in r²SCAN. A superlattice of the two, relaxed in r²SCAN, lines them up. An alloy's conduction edge is the centre of its lowest unfolded valley.", "check_against_measurements": {"summary": "Against ten measured wurtzite junctions, all with GaN or ZnO as one side, changes in the barrier for holes were worse than predicting none. That comes from ScAlN on GaN, which missed a second-hand value (Jin et al., 2020, as quoted by Lonergan et al., 2026) by 0.79 eV. Our DFT code gives the same barrier within 0.01, and the cause is unchecked. Scandium was left out of these rules after that was seen. The other nine missed by 0.07 on average, where their measured barriers average only 0.11 and none is over 0.25, so they miss the bar too. Of four barriers for electrons, two came out at about half the measured value, and one at over twice it. Larger barriers are unchecked, and the gaps weren't scored.", "properties": {"barrier for electrons": {"bar": "missed, with only four measured junctions against the six needed, which were 0.18 eV off on barriers that average 0.33", "least_change_taken_as_resolved": "0.35 eV"}, "barrier for holes": {"bar": "missed, with an error in a change of 0.25 eV, or 0.09 without one junction with scandium, where predicting no change has 0.17 and the bar is half of that", "least_change_taken_as_resolved": "0.35 eV"}}, "failed": {"barrier for holes, counting one junction with scandium, which was then left out of the family": "an error in a change of 0.25 eV, against a bar of 0.09 and 0.17 for predicting no change"}}, "limits": "The atoms are at rest and the interfaces abrupt. Each layer is taken as coherent and uniform, whether or not it could be grown so. This method's gaps are mostly too small, by up to about 0.3 eV in cubic III–V compounds, 0.5 in cubic II–VI ones and 0.9 in ZnO, so it can close a narrow gap that is really open. On this polar face the layers' polarisation gives them fields. The barriers are the steps at the interfaces, without those. An alloy's small cell can split its top valence bands without any strain, which lifts its valence edge. The small cell also mixes the valleys, so the conduction edge can lie 0.3 eV above the cell's lowest level, and is then uncertain by about 0.1. The line-up is the mean over two cuts of the alloy's cell, of which the first is shown.", "definition": "A barrier is the step in energy that a carrier meets in passing from the first layer into the second, as the mean of the superlattice's two interfaces. For electrons it is the second layer's conduction edge less the first's, and for holes the first layer's valence edge less the second's.", "barriers_eV": {"HSE06": {"electrons": -0.691, "holes": -0.525}, "HSE06 with spin–orbit coupling": {"electrons": -0.691, "holes": -0.524}}, "alignment_as_calculated": "of type I, with both carriers in the second layer", "fields_along_0001_in_the_superlattices_layers_MV_per_cm": [2.8, -3.0], "first_layer": {"material": "Al0.8125Ga0.1875N", "cell": "one special quasirandom structure of 32 atoms", "unstrained_a_by_Vegards_law_A": 3.117, "mean_strain_in_plane_percent": -0.48, "strain_along_growth_axis_percent": 0.36, "mean_tensile_stress_in_plane_GPa": -2.2, "mean_bond_lengths_A": {"Al–N": 1.886, "Ga–N": 1.936}, "band_gap_eV": {"HSE06": 5.183, "HSE06 with spin–orbit coupling": 5.18}, "HSE06_valleys_above_conduction_edge_eV": {"Γ": [0.0], "U": [0.96, 0.95, 0.95], "K": [1.15], "M": [1.86, 1.8, 1.8]}, "r2SCAN_splitting_of_top_two_valence_bands_by_strain_and_the_cells_low_symmetry_eV": 0.014, "structure_before_relaxing": {"cell_A": [[6.204, 0.0, 0.0], [-3.102, 5.373, 0.0], [0.0, 0.0, 10.049]], "symbols": ["Al", "N", "Al", "N", "Al", "N", "Al", "N", "Al", "N", "Al", "N", "Al", "N", "Ga", "N", "Ga", "N", "Al", "N", "Al", "N", "Al", "N", "Ga", "N", "Al", "N", "Al", "N", "Al", "N"], "positions_A": [[-0.0, 1.791, 1.256], [-0.0, 1.791, 3.14], [1.551, 0.895, 3.768], [1.551, 0.895, 0.628], [-0.0, 1.791, 6.281], [-0.0, 1.791, 8.165], [1.551, 0.895, 8.793], [1.551, 0.895, 5.653], [-1.551, 4.477, 1.256], [-1.551, 4.477, 3.14], [-0.0, 3.582, 3.768], [-0.0, 3.582, 0.628], [-1.551, 4.477, 6.281], [-1.551, 4.477, 8.165], [-0.0, 3.582, 8.793], [-0.0, 3.582, 5.653], [3.102, 1.791, 1.256], [3.102, 1.791, 3.14], [4.653, 0.895, 3.768], [4.653, 0.895, 0.628], [3.102, 1.791, 6.281], [3.102, 1.791, 8.165], [4.653, 0.895, 8.793], [4.653, 0.895, 5.653], [1.551, 4.477, 1.256], [1.551, 4.477, 3.14], [3.102, 3.582, 3.768], [3.102, 3.582, 0.628], [1.551, 4.477, 6.281], [1.551, 4.477, 8.165], [3.102, 3.582, 8.793], [3.102, 3.582, 5.653]]}, "structure_after_relaxing": {"cell_A": [[6.204, 0.0, 0.0], [-3.102, 5.373, 0.0], [0.0, 0.0, 10.056]], "symbols": ["Al", "N", "Al", "N", "Al", "N", "Al", "N", "Al", "N", "Al", "N", "Al", "N", "Ga", "N", "Ga", "N", "Al", "N", "Al", "N", "Al", "N", "Ga", "N", "Al", "N", "Al", "N", "Al", "N"], "positions_A": [[0.002, 1.785, 1.258], [-0.001, 1.787, 3.159], [1.547, 0.893, 3.771], [1.517, 0.876, 0.622], [0.001, 1.789, 6.264], [0.003, 1.753, 8.15], [1.548, 0.894, 8.776], [1.551, 0.895, 5.663], [-1.556, 4.482, 1.258], [-1.555, 4.479, 3.159], [-0.006, 3.578, 3.767], [-0.032, 3.563, 0.682], [-1.552, 4.479, 6.264], [-1.583, 4.499, 8.15], [-0.003, 3.58, 8.783], [-0.003, 3.58, 5.667], [3.103, 1.792, 1.252], [3.103, 1.791, 3.209], [4.657, 0.9, 3.784], [4.688, 0.916, 0.598], [3.1, 1.79, 6.272], [3.098, 1.789, 8.176], [4.654, 0.897, 8.762], [4.652, 0.899, 5.674], [1.559, 4.482, 1.266], [1.554, 4.479, 3.22], [3.108, 3.583, 3.784], [3.137, 3.602, 0.598], [1.551, 4.477, 6.26], [1.581, 4.495, 8.153], [3.104, 3.582, 8.762], [3.104, 3.58, 5.674]]}}, "second_layer": {"material": "Al0.3125Ga0.6875N", "cell": "one special quasirandom structure of 32 atoms", "unstrained_a_by_Vegards_law_A": 3.157, "mean_strain_in_plane_percent": -1.74, "strain_along_growth_axis_percent": 1.0, "mean_tensile_stress_in_plane_GPa": -8.4, "mean_bond_lengths_A": {"Al–N": 1.879, "Ga–N": 1.928}, "band_gap_eV": {"HSE06": 3.967, "HSE06 with spin–orbit coupling": 3.965}, "HSE06_valleys_above_conduction_edge_eV": {"Γ": [0.0], "U": [1.58, 1.57, 1.57], "K": [2.06], "M": [2.69, 2.66, 2.67]}, "r2SCAN_splitting_of_top_two_valence_bands_by_strain_and_the_cells_low_symmetry_eV": 0.011, "structure_before_relaxing": {"cell_A": [[6.204, 0.0, 0.0], [-3.102, 5.373, 0.0], [0.0, 0.0, 10.338]], "symbols": ["Al", "N", "Ga", "N", "Al", "N", "Ga", "N", "Al", "N", "Ga", "N", "Ga", "N", "Ga", "N", "Ga", "N", "Al", "N", "Ga", "N", "Ga", "N", "Al", "N", "Ga", "N", "Ga", "N", "Ga", "N"], "positions_A": [[-0.0, 1.791, 1.292], [-0.0, 1.791, 3.231], [1.551, 0.895, 3.877], [1.551, 0.895, 0.646], [-0.0, 1.791, 6.462], [-0.0, 1.791, 8.4], [1.551, 0.895, 9.046], [1.551, 0.895, 5.815], [-1.551, 4.477, 1.292], [-1.551, 4.477, 3.231], [-0.0, 3.582, 3.877], [-0.0, 3.582, 0.646], [-1.551, 4.477, 6.462], [-1.551, 4.477, 8.4], [-0.0, 3.582, 9.046], [-0.0, 3.582, 5.815], [3.102, 1.791, 1.292], [3.102, 1.791, 3.231], [4.653, 0.895, 3.877], [4.653, 0.895, 0.646], [3.102, 1.791, 6.462], [3.102, 1.791, 8.4], [4.653, 0.895, 9.046], [4.653, 0.895, 5.815], [1.551, 4.477, 1.292], [1.551, 4.477, 3.231], [3.102, 3.582, 3.877], [3.102, 3.582, 0.646], [1.551, 4.477, 6.462], [1.551, 4.477, 8.4], [3.102, 3.582, 9.046], [3.102, 3.582, 5.815]]}, "structure_after_relaxing": {"cell_A": [[6.204, 0.0, 0.0], [-3.102, 5.373, 0.0], [0.0, 0.0, 10.333]], "symbols": ["Al", "N", "Ga", "N", "Al", "N", "Ga", "N", "Al", "N", "Ga", "N", "Ga", "N", "Ga", "N", "Ga", "N", "Al", "N", "Ga", "N", "Ga", "N", "Al", "N", "Ga", "N", "Ga", "N", "Ga", "N"], "positions_A": [[-0.003, 1.79, 1.302], [-0.035, 1.771, 3.186], [1.541, 0.894, 3.872], [1.514, 0.88, 0.677], [-0.006, 1.789, 6.444], [-0.003, 1.794, 8.334], [1.541, 0.901, 9.057], [1.517, 0.913, 5.819], [-1.549, 4.478, 1.289], [-1.549, 4.48, 3.169], [0.0, 3.579, 3.861], [0.002, 3.578, 0.702], [-1.547, 4.477, 6.465], [-1.548, 4.475, 8.405], [0.002, 3.572, 9.072], [0.001, 3.543, 5.808], [3.104, 1.786, 1.308], [3.135, 1.769, 3.251], [4.662, 0.893, 3.864], [4.69, 0.877, 0.672], [3.11, 1.786, 6.451], [3.104, 1.79, 8.4], [4.663, 0.898, 9.06], [4.691, 0.913, 5.759], [1.548, 4.481, 1.301], [1.548, 4.519, 3.191], [3.101, 3.59, 3.861], [3.099, 3.619, 0.689], [1.549, 4.484, 6.453], [1.548, 4.478, 8.395], [3.1, 3.584, 9.073], [3.103, 3.585, 5.797]]}}, "superlattice_before_relaxing": {"cell_A": [[6.204, 0.0, 0.0], [-3.102, 5.373, 0.0], [0.0, 0.0, 30.582]], "symbols": ["Al", "N", "Al", "N", "Al", "N", "Al", "N", "Al", "N", "Al", "N", "Al", "N", "Ga", "N", "Ga", "N", "Al", "N", "Al", "N", "Al", "N", "Ga", "N", "Al", "N", "Al", "N", "Al", "N", "Al", "N", "Al", "N", "Al", "N", "Al", "N", "Ga", "N", "Al", "N", "Ga", "N", "Al", "N", "Al", "N", "Ga", "N", "Al", "N", "Ga", "N", "Al", "N", "Ga", "N", "Ga", "N", "Ga", "N", "Ga", "N", "Al", "N", "Ga", "N", "Ga", "N", "Al", "N", "Ga", "N", "Ga", "N", "Ga", "N", "Al", "N", "Ga", "N", "Al", "N", "Ga", "N", "Ga", "N", "Al", "N", "Al", "N", "Ga", "N"], "positions_A": [[0.002, 1.785, 1.258], [-0.001, 1.787, 3.159], [1.547, 0.893, 3.771], [1.517, 0.876, 0.622], [0.001, 1.789, 6.264], [0.003, 1.753, 8.15], [1.548, 0.894, 8.776], [1.551, 0.895, 5.663], [-1.556, 4.482, 1.258], [-1.555, 4.479, 3.159], [-0.006, 3.578, 3.767], [-0.032, 3.563, 0.682], [-1.552, 4.479, 6.264], [-1.583, 4.499, 8.15], [-0.003, 3.58, 8.783], [-0.003, 3.58, 5.667], [3.103, 1.792, 1.252], [3.103, 1.791, 3.209], [4.657, 0.9, 3.784], [4.688, 0.916, 0.598], [3.1, 1.79, 6.272], [3.098, 1.789, 8.176], [4.654, 0.897, 8.762], [4.652, 0.899, 5.674], [1.559, 4.482, 1.266], [1.554, 4.479, 3.22], [3.108, 3.583, 3.784], [3.137, 3.602, 0.598], [1.551, 4.477, 6.26], [1.581, 4.495, 8.153], [3.104, 3.582, 8.762], [3.104, 3.58, 5.674], [0.002, 1.785, 11.313], [-0.001, 1.787, 13.215], [1.547, 0.893, 13.826], [1.517, 0.876, 10.678], [-1.556, 4.482, 11.313], [-1.555, 4.479, 13.215], [-0.006, 3.578, 13.823], [-0.032, 3.563, 10.737], [3.103, 1.792, 11.307], [3.103, 1.791, 13.265], [4.657, 0.9, 13.84], [4.688, 0.916, 10.654], [1.559, 4.482, 11.321], [1.554, 4.479, 13.276], [3.108, 3.583, 13.84], [3.137, 3.602, 10.654], [-0.003, 1.79, 16.386], [-0.035, 1.771, 18.27], [1.541, 0.894, 18.956], [1.514, 0.88, 15.761], [-0.006, 1.789, 21.527], [-0.003, 1.794, 23.417], [1.541, 0.901, 24.141], [1.517, 0.913, 20.902], [-1.549, 4.478, 16.373], [-1.549, 4.48, 18.253], [0.0, 3.579, 18.944], [0.002, 3.578, 15.786], [-1.547, 4.477, 21.549], [-1.548, 4.475, 23.489], [0.002, 3.572, 24.155], [0.001, 3.543, 20.892], [3.104, 1.786, 16.392], [3.135, 1.769, 18.335], [4.662, 0.893, 18.947], [4.69, 0.877, 15.756], [3.11, 1.786, 21.535], [3.104, 1.79, 23.484], [4.663, 0.898, 24.144], [4.691, 0.913, 20.843], [1.548, 4.481, 16.384], [1.548, 4.519, 18.275], [3.101, 3.59, 18.944], [3.099, 3.619, 15.773], [1.549, 4.484, 21.537], [1.548, 4.478, 23.478], [3.1, 3.584, 24.156], [3.103, 3.585, 20.88], [-0.003, 1.79, 26.718], [-0.035, 1.771, 28.602], [1.541, 0.894, 29.288], [1.514, 0.88, 26.093], [-1.549, 4.478, 26.705], [-1.549, 4.48, 28.586], [0.0, 3.579, 29.277], [0.002, 3.578, 26.118], [3.104, 1.786, 26.724], [3.135, 1.769, 28.667], [4.662, 0.893, 29.28], [4.69, 0.877, 26.088], [1.548, 4.481, 26.717], [1.548, 4.519, 28.607], [3.101, 3.59, 29.277], [3.099, 3.619, 26.106]]}, "superlattice_after_relaxing": {"cell_A": [[6.204, 0.0, 0.0], [-3.102, 5.373, 0.0], [0.0, 0.0, 30.582]], "symbols": ["Al", "N", "Al", "N", "Al", "N", "Al", "N", "Al", "N", "Al", "N", "Al", "N", "Ga", "N", "Ga", "N", "Al", "N", "Al", "N", "Al", "N", "Ga", "N", "Al", "N", "Al", "N", "Al", "N", "Al", "N", "Al", "N", "Al", "N", "Al", "N", "Ga", "N", "Al", "N", "Ga", "N", "Al", "N", "Al", "N", "Ga", "N", "Al", "N", "Ga", "N", "Al", "N", "Ga", "N", "Ga", "N", "Ga", "N", "Ga", "N", "Al", "N", "Ga", "N", "Ga", "N", "Al", "N", "Ga", "N", "Ga", "N", "Ga", "N", "Al", "N", "Ga", "N", "Al", "N", "Ga", "N", "Ga", "N", "Al", "N", "Al", "N", "Ga", "N"], "positions_A": [[-0.004, 1.79, 1.261], [-0.003, 1.791, 3.161], [1.548, 0.895, 3.777], [1.516, 0.875, 0.66], [0.003, 1.789, 6.276], [0.003, 1.752, 8.159], [1.549, 0.894, 8.792], [1.551, 0.897, 5.667], [-1.547, 4.479, 1.273], [-1.55, 4.477, 3.167], [-0.004, 3.579, 3.783], [-0.033, 3.563, 0.653], [-1.552, 4.481, 6.274], [-1.583, 4.499, 8.157], [-0.003, 3.581, 8.799], [-0.001, 3.58, 5.676], [3.112, 1.788, 1.259], [3.107, 1.791, 3.213], [4.658, 0.9, 3.796], [4.694, 0.914, 0.576], [3.1, 1.79, 6.284], [3.099, 1.789, 8.184], [4.655, 0.897, 8.779], [4.654, 0.899, 5.681], [1.551, 4.486, 1.267], [1.552, 4.481, 3.221], [3.108, 3.584, 3.79], [3.139, 3.607, 0.636], [1.553, 4.478, 6.274], [1.582, 4.495, 8.163], [3.105, 3.583, 8.779], [3.104, 3.581, 5.678], [0.002, 1.785, 11.331], [-0.0, 1.789, 13.227], [1.543, 0.892, 13.849], [1.518, 0.875, 10.691], [-1.555, 4.481, 11.333], [-1.553, 4.477, 13.231], [-0.005, 3.577, 13.85], [-0.033, 3.563, 10.748], [3.103, 1.792, 11.333], [3.102, 1.792, 13.289], [4.661, 0.897, 13.857], [4.688, 0.916, 10.667], [1.558, 4.481, 11.338], [1.552, 4.477, 13.287], [3.107, 3.587, 13.863], [3.138, 3.602, 10.667], [-0.003, 1.791, 16.364], [-0.035, 1.771, 18.255], [1.54, 0.894, 18.938], [1.515, 0.877, 15.737], [-0.007, 1.788, 21.512], [-0.004, 1.792, 23.41], [1.54, 0.901, 24.131], [1.515, 0.912, 20.892], [-1.549, 4.477, 16.357], [-1.549, 4.479, 18.241], [0.0, 3.578, 18.926], [-0.001, 3.579, 15.753], [-1.548, 4.476, 21.535], [-1.55, 4.475, 23.483], [0.001, 3.571, 24.141], [-0.0, 3.542, 20.882], [3.103, 1.787, 16.376], [3.134, 1.768, 18.323], [4.662, 0.892, 18.928], [4.689, 0.877, 15.736], [3.109, 1.785, 21.52], [3.103, 1.789, 23.477], [4.661, 0.898, 24.136], [4.69, 0.913, 20.831], [1.548, 4.48, 16.362], [1.547, 4.518, 18.26], [3.099, 3.59, 18.926], [3.102, 3.62, 15.748], [1.548, 4.484, 21.523], [1.547, 4.478, 23.472], [3.098, 3.583, 24.143], [3.102, 3.584, 20.87], [-0.002, 1.791, 26.71], [-0.033, 1.773, 28.601], [1.54, 0.891, 29.285], [1.513, 0.88, 26.09], [-1.55, 4.478, 26.693], [-1.549, 4.48, 28.577], [-0.003, 3.581, 29.272], [0.002, 3.577, 26.112], [3.102, 1.787, 26.718], [3.132, 1.77, 28.668], [4.662, 0.893, 29.264], [4.689, 0.876, 26.089], [1.547, 4.479, 26.708], [1.547, 4.516, 28.606], [3.103, 3.592, 29.271], [3.098, 3.619, 26.101]]}, "run_times": ["r²SCAN+rVV10 relaxation of a strained layer in VASP, 2 runs (32 atoms): 638 to 805 s each on 16 vCPUs (AMD EPYC).", "r²SCAN and HSE06 levels of a strained layer in VASP, 2 runs (32 atoms): 1,143 to 1,701 s each on 16 vCPUs (AMD EPYC, Intel Xeon).", "r²SCAN levels of a strained layer, without and with spin–orbit coupling, in VASP, 2 runs (32 atoms): 364 to 857 s each on 16 vCPUs (AMD EPYC, Intel Xeon).", "r²SCAN relaxation of the superlattice in VASP, 2 runs (96 atoms): 1,264 to 1,469 s each on 60 vCPUs (Intel Xeon)."]}